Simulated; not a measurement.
{"formula": "Ta5W", "space_group": "C2/m", "property": "orbital make-up of the electronic states", "method": {"name": "r²SCAN, with Löwdin's projections of the states", "program": "our DFT code", "known_error": "In our tests on 61 crystals, our DFT code and VASP agreed within 0.05 eV on a centre and 1 point on a share nine times in ten, but another choice of orbitals often changes a share by 10 to 60% of itself, and typically moves a centre by 0.1 eV, or by 0.3 for an early metal's d and 0.7 for a metal's p."}, "notes": ["Our DFT code projects the states on free atoms' orbitals, made orthogonal by Löwdin's method, and our own script averages over energy, so counts and shares are approximate.", "A shell's centre is the mean energy of the middle 80% of its filled states, over all its element's atoms, and its marks are the means around their 10% and 90% points. Its count includes its share of the bonds, so a formally empty shell has one too.", "Energies are from the Fermi level, and states are counted down to −17 eV. A shell may have gaps between its marks, so its centre is a mean and needn't be a level. Weight in a distant band can pull a mark far out, and the centre too.", "Densities of states are of both spins, and are converged to about 5%, except beside narrow peaks and in dips. Those at the Fermi level are averaged over about 0.1 eV, so beside a steep edge they take in its tail.", "The rest of the states lies in shells that aren't named, such as most elements' outer s, or in no orbital, as between the atoms. Most metals' empty p shells aren't projected on, so their neighbours' counts and shares take in part of that weight.", "These states are calculated without spin–orbit coupling, which would split Ta 5d and W 5d."], "values": {"filled_shells": {"Ta 5d": {"electrons_per_atom": 4.0, "centre_eV": -1.83, "lower_mark_eV": -4.0, "upper_mark_eV": -0.3}, "W 5d": {"electrons_per_atom": 5.0, "centre_eV": -2.02, "lower_mark_eV": -4.0, "upper_mark_eV": -0.5}}, "states_at_the_fermi_level_per_eV_per_atom": 1.03, "mean_states_per_eV_per_atom_in_ranges_from_the_fermi_level": {"−1.5 to 0 eV": 1.36, "−0.3 to 0 eV": 1.23, "0 to 0.3 eV": 0.93, "0 to 1.5 eV": 0.51}, "shares_at_the_fermi_level_percent": {"Ta 5d": 74, "W 5d": 11, "the rest": 15}, "states_at_the_fermi_level_per_eV_per_atom_of_its_element": {"Ta 5d": 0.91, "W 5d": 0.66}}, "structure": {"cell": {"a": 10.4, "b": 3.258, "c": 6.586, "beta": 108.39}, "sites": [["Ta", "2a", 0, 0, 0], ["Ta", "4i", 0.3353, 0, 0.1734], ["Ta", "4i", 0.3394, 0, 0.6632], ["W", "2c", 0, 0, 0.5]], "relaxed_in": "r²SCAN", "starting_structure": "a calculated one from the Alexandria database"}, "ground_state": {"method": "r²SCAN", "program": "our DFT code", "energy_above_hull_meV_per_atom": 11, "magnetic_order": "none"}, "notes_on_the_results": {"notes": ["Within 1.5 eV of the Fermi level the density of states, per eV and atom and averaged over about 0.1 eV, is highest (1.61) at −0.45 eV. It stays above half of that from −1.98 to +0.33 eV, which reaches beyond those 1.5 eV. Within 1.5 eV of the Fermi level it is lowest (0.25) at +1.10 eV."]}, "run_times": {"this_property": ["Our DFT code, r²SCAN single point with density of states (6 atoms, 726 k-points, 4,851-point k-mesh for the density of states): 29 s on 16 vCPUs (AMD EPYC)."]}}